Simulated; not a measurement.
{"formula": "SrLa11", "space_group": "P6/mmm", "property": "electric field gradients and quadrupole couplings", "method": {"name": "r²SCAN", "program": "dft", "known_error": "In our tests on 74 crystals, 83 quadrupole couplings of various elements lay typically 10% from the measured ones, and within 25% four times in five, though small ones can be far off."}, "notes": ["The gradients are for atoms at rest. Vzz is the tensor's principal value of largest size. A coupling is the size of eQVzz/h, for the isotope's tabulated quadrupole moment Q (Stone, IAEA, INDC(NDS)-0833, 2021). A site's number counts its element's sites in the structure's order."], "caution": "Some of these results are doubtful; see the notes after them.", "structure": {"cell": {"a": 11.99, "c": 3.747}, "sites": [["Sr", "1a", 0, 0, 0], ["La", "2c", "1/3", "2/3", 0], ["La", "3f", 0.5, 0, 0], ["La", "6m", 0.1775, 0.355, 0.5]], "relaxed_in": "r²SCAN", "starting_structure": "a calculated one from the Alexandria database"}, "values": {"sites": {"Sr": {"Vzz_1e21_V_per_m2": 2.31, "asymmetry": 0.0, "isotope": "87Sr", "quadrupole_coupling_size_MHz": 17.0, "highest_NQR_line_MHz": 2.83}, "La1": {"Vzz_1e21_V_per_m2": -5.98, "asymmetry": 0.0, "Vzz_axis": "along c (towards a neighbouring La)", "isotope": "139La", "quadrupole_coupling_size_MHz": 29.8, "highest_NQR_line_MHz": 6.39}, "La2": {"Vzz_1e21_V_per_m2": 5.1, "asymmetry": 0.04, "Vzz_axis": "at right angles to c (towards a neighbouring La)", "isotope": "139La", "quadrupole_coupling_size_MHz": 25.4, "highest_NQR_line_MHz": 5.44}, "La3": {"Vzz_1e21_V_per_m2": 1.53, "asymmetry": 0.93, "Vzz_axis": "at right angles to c", "isotope": "139La", "quadrupole_coupling_size_MHz": 7.64, "highest_NQR_line_MHz": 1.48}}}, "ground_state": {"method": "r²SCAN", "program": "dft", "energy_above_hull_meV_per_atom": 35, "magnetic_order": "none"}, "notes_on_the_results": {"notes": ["At La3, a coarser mesh of k-points changes the gradient by 10%.", "At Sr, a coarser mesh of k-points may change the gradient by up to a quarter, or by 0.04 × 10²¹ V/m² where it is small.", "Where the asymmetry is near 1, Vzz's sign and axis say little."]}, "run_times": {"this_property": ["r²SCAN single point with electric field gradients (12 atoms, 459 k-points): 14 s on 16 vCPUs (AMD EPYC).", "r²SCAN single point with electric field gradients (12 atoms, 325 k-points): 32 s on 4 vCPUs (AMD EPYC).", "Together these used 5.9 vCPU-minutes."]}}